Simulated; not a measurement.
{"formula": "TlSrLaCuO5", "space_group": "P4mm", "property": "band gap", "method": {"name": "HSE06, without phonons or spin–orbit coupling, but for the values that name the coupling", "program": "dft", "known_error": "In our tests on nine magnetic oxides of copper, HSE06's gap was always wider than the measured one, by 1.4 eV on average."}, "notes": ["Whether the gap is direct is judged in the zone of the magnetic cell, which is twice as large as the crystal's primitive cell and folds its bands.", "That is with the moments along c, and is only an estimate, since a magnet's band edges may be other states in the two methods.", "The remaining notes are on the crystal's structure and ground state.", "r²SCAN binds monovalent Cu in oxides too weakly against divalent Cu and the metal, by about 0.1 eV for each Cu atom in our test against measurement. So it makes Cu₂O unstable against CuO and Cu, though the real one is stable.", "r²SCAN can choose the wrong magnetic order, or give one to a crystal that really has none."], "values": {"band_gap_eV": 1.71, "gap_type": "indirect", "least_direct_gap_eV": 2.77, "band_gap_with_spin_orbit_eV": 1.68, "sizes_of_the_largest_moments_within_atomic_spheres_μB": {"Cu": 0.67}}, "structure": {"cell": {"a": 3.777, "c": 8.826}, "sites": [["Tl", "1a", 0, 0, 0], ["Sr", "1b", 0.5, 0.5, 0.2873], ["La", "1b", 0.5, 0.5, 0.6986], ["Cu", "1a", 0, 0, 0.4928], ["O", "1a", 0, 0, 0.2329], ["O", "1a", 0, 0, 0.7651], ["O", "1b", 0.5, 0.5, 0.9835], ["O", "2c", 0.5, 0, 0.5096]], "relaxed_in": "r²SCAN", "starting_structure": "a calculated one from the Materials Project"}, "ground_state": {"method": "r²SCAN", "program": "dft", "energy_above_hull_meV_per_atom": 3, "band_gap_eV": 0.63, "band_gap_with_spin_orbit_eV": 0.6, "magnetic_order": "antiferromagnetic"}, "notes_on_the_results": {"notes": ["The gap with spin–orbit coupling is HSE06's, less the 0.03 eV that the coupling takes from the gap in r²SCAN on this structure."]}, "run_times": {"this_property": ["HSE06 single point with band energies, 2 runs (18 atoms, 32 k-points, spin-polarised): 64 s (bands at 1 k-point) and 73 s (bands at 2 k-points) on 16 vCPUs (Intel Xeon)."]}}